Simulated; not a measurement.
{"formula": "ZrFe4Sn", "space_group": "F-43m", "property": "plasma frequency and Fermi velocity", "method": {"name": "r²SCAN", "program": "The DFT code and BoltzTraP2 26.3.1", "known_error": "In our tests on 28 metals, its plasma frequencies missed the measured ones by 13% in the median and were mostly too high, most of all in the magnets Fe and FeSn, at 1.7 and 2.6 times the measured."}, "notes": ["BoltzTraP2 interpolated the bands from 195 irreducible k-points. The sums over the Fermi surface are at 300 K, without spin–orbit coupling. The plasma frequency is Drude's, unscreened. All electrons are taken to have one mean free path λ, which isn't calculated. Correlations that make electrons heavier are left out.", "These are the figures of the magnetic order that is given, and can change much with that order.", "The remaining notes are on the crystal's structure and ground state.", "r²SCAN puts the magnetic metals Cr, Fe and Co too low in energy beside many of their compounds, so one that has been made can seem unstable, most of all where that element is among its competing phases.", "r²SCAN can give a metal moments that are too large, or that the real one lacks, and can choose the wrong order."], "structure": {"cell": {"a": 7.111}, "sites": [["Zr", "4a", 0, 0, 0], ["Fe", "16e", 0.6266, 0.6266, 0.6266], ["Sn", "4c", 0.25, 0.25, 0.25]], "relaxed_in": "r²SCAN", "starting_structure": "a calculated one from the Open Quantum Materials Database"}, "values": {"plasma_frequency_eV": 2.33, "rms_fermi_velocity_1e5_m_per_s": 1.89, "resistivity_times_mean_free_path_1e-16_ohm_m2": 20.0, "spin_polarisation_of_current_percent": 17}, "ground_state": {"method": "r²SCAN", "program": "dft", "energy_above_hull_meV_per_atom": 65, "magnetic_order": "ferrimagnetic"}, "notes_on_the_results": {"notes": ["The mean plasma frequency is 1.78 eV for the majority spin and 1.50 eV for the minority spin, which add in squares. In these sums the two spins have 0.26 and 0.62 states per eV and atom, with root-mean-square velocities of 2.66 and 1.44 × 10⁵ m/s. With one relaxation time, the current's spin polarisation is 17%, in favour of the majority spin."]}, "run_times": {"this_property": ["r²SCAN single point with band energies, 2 runs (6 atoms, 1,024 k-points, spin-polarised): 22 s (bands at 35 k-points) and 29 s (bands at 84 k-points) on 4 vCPUs (AMD EPYC).", "r²SCAN single point with band energies, 3 runs (6 atoms, 1,024 k-points, spin-polarised): from 12 s (bands at 195 k-points) to 31 s (bands at 320 k-points) on 16 vCPUs (AMD EPYC), summing to 64 s.", "BoltzTraP2, band interpolation and Boltzmann transport, 3 runs (6 atoms, 10 bands): from 6 s (35 irreducible k-points) to 10 s (195 irreducible k-points) on 4 vCPUs (Intel Xeon), summing to 23 s.", "Together these used 22 vCPU-minutes."]}}